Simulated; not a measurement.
{"formula": "ZnGeN2", "space_group": "I-42d", "property": "band gap under pressure", "method": {"name": "r²SCAN, from cells of slightly less and more volume with the shape and atoms relaxed, at 0 K", "program": "dft", "known_error": "In our tests of r²SCAN on nine mostly stiff crystals without moments, the gap's dE/d ln V was on average 1.0 eV from the measured one and its dE/dP 7 meV per GPa, though a soft crystal's error per GPa can be many times that."}, "notes": ["The remaining notes are on the crystal's structure and ground state.", "The gap in r²SCAN is typically 20 to 30% too narrow, by our tests."], "structure": {"cell": {"a": 4.552, "c": 8.742}, "sites": [["Zn", "4a", 0, 0, 0], ["Ge", "4b", 0, 0, 0.5], ["N", "8d", 0.2823, 0.25, 0.125]], "relaxed_in": "r²SCAN", "starting_structure": "a calculated one from the Alexandria database"}, "values": {"gap_slope_with_pressure_meV_per_GPa": 31.3, "gap_slope_with_log_volume_eV": -5.87, "least_direct_gap_slope_with_log_volume_eV": -5.87, "hydrostatic_bulk_modulus_GPa": 188}, "ground_state": {"method": "r²SCAN", "program": "dft", "energy_above_hull_meV_per_atom": 6, "band_gap_eV": 2.04, "magnetic_order": "none"}, "notes_on_the_results": {"notes": ["With 2% less and more volume (steps of 0.02 in ln V), and the shape and atoms relaxed, the pressure changes by +3.92 and −3.59 GPa, which is a bulk modulus of 188 GPa. Each 1% of volume changes a by 0.34% and c by 0.31%.", "The r²SCAN gap changes by +117 meV when squeezed and by −118 meV when stretched, so dE/d ln V is −5.87 eV and dE/dP is 31.3 meV per GPa.", "The gap stays direct, so the least direct gap has nearly the same slope.", "The remaining notes are on the crystal's structure and ground state.", "The crystal lies 6 meV per atom above another structure of this formula, a measured one (COD 1528213) in space group Pna2_1."]}, "run_times": {"this_property": ["r²SCAN relaxation in a fixed cell, 5 runs (8 atoms, 432 k-points): from 9 s (1 step) to 17 s (3 steps) on 4 vCPUs (AMD EPYC), summing to 68 s.", "r²SCAN single point with band energies, 3 runs (8 atoms, 5×5×5 k-mesh, bands at 39 k-points): 8 s each on 4 vCPUs (AMD EPYC), summing to 24 s.", "Together these used 6.1 vCPU-minutes."]}}